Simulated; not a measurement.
{"series": "The ions of PH₃₋ₙ(OiPr)ₙ, in the gas", "what_changes": "the number of H ligands that OiPr replaces, n", "about": "These values are gathered from the members' own records, and the series may have further members that aren't given here. A pair of members is compared in the methods that have both. The methods disagree on it if two put it in opposite orders, each by more than any stated margin, and it's otherwise too close to tell if one is within that margin. Signs are counted likewise. A percentage is null where the mean size is within the margin. Agreement between methods doesn't show that they're right.", "quantities": [{"quantity": "the vertical ionisation energy, in eV", "methods_and_checks": ["Single points in PySCF, in a triple-zeta basis with diffuse functions (quadruple zeta for CCSD(T)), on ωB97X-D3(BJ) structures, with a shared spin–orbit shift and, unless the value is vertical, zero-point energy. A member may never have been made. The check that follows covers only the members that are marked as within it. On 58 measured vertical ionisation energies of main-group molecules (all closed-shell, and mostly halides, hydrides and organics), ωB97M-V is off by a mean of 0.14 eV (1.3%), which passes the limit of 3% that was set beforehand, as do its trends."], "members": [{"member": "PH3", "note": "It's within the check.", "ωB97M-V": 10.55, "PBE0-D3(BJ)": 10.45, "r²SCAN-D4": 10.41, "B2GP-PLYP-D3(BJ)": 10.44, "CCSD(T)": 10.56}, {"member": "PH2(OiPr)", "ωB97M-V": 9.74, "PBE0-D3(BJ)": 9.56, "r²SCAN-D4": 9.45, "B2GP-PLYP-D3(BJ)": 9.63, "CCSD(T)": 9.77}], "agreement": {"margin": 0.05, "all methods": {"on_each_member's_sign": {"agree": 2, "disagree": 0}, "on_each_pair's_order": {"agree": 1, "disagree": 0}}, "PBE0-D3(BJ) against ωB97M-V": {"on_each_member's_sign": {"agree": 2, "disagree": 0}, "on_each_pair's_order": {"agree": 1, "disagree": 0}, "mean_difference": -0.14, "mean_absolute_difference_as_percent_of_the_mean_size": 1.4, "mean_absolute_difference_in_changes_between_members_as_percent_of_their_mean_size": 9.9}, "r²SCAN-D4 against ωB97M-V": {"on_each_member's_sign": {"agree": 2, "disagree": 0}, "on_each_pair's_order": {"agree": 1, "disagree": 0}, "mean_difference": -0.215, "mean_absolute_difference_as_percent_of_the_mean_size": 2.1, "mean_absolute_difference_in_changes_between_members_as_percent_of_their_mean_size": 18.5}, "B2GP-PLYP-D3(BJ) against ωB97M-V": {"on_each_member's_sign": {"agree": 2, "disagree": 0}, "on_each_pair's_order": {"agree": 1, "disagree": 0}, "mean_difference": -0.11, "mean_absolute_difference_as_percent_of_the_mean_size": 1.1, "mean_absolute_difference_in_changes_between_members_as_percent_of_their_mean_size": 0.0}, "CCSD(T) against ωB97M-V": {"on_each_member's_sign": {"agree": 2, "disagree": 0}, "on_each_pair's_order": {"agree": 1, "disagree": 0}, "mean_difference": 0.02, "mean_absolute_difference_as_percent_of_the_mean_size": 0.2, "mean_absolute_difference_in_changes_between_members_as_percent_of_their_mean_size": 2.5}}}, {"quantity": "the adiabatic ionisation energy, in eV", "methods_and_checks": ["Single points in PySCF, in a triple-zeta basis with diffuse functions (quadruple zeta for CCSD(T)), on ωB97X-D3(BJ) structures, with a shared spin–orbit shift and, unless the value is vertical, zero-point energy. A member may never have been made. Each ion has the lowest form that any start reached. Other isomers weren't searched for, and may lie lower. The check that follows covers only the members that are marked as within it. On 34 measured adiabatic ionisation energies of main-group molecules (mostly small hydrides, halides and alkyls, and none of Ga, In, Sn or Zn), ωB97M-V is off by a mean of 0.16 eV (1.6%), which passes the limit of 3% that was set beforehand, as do its trends."], "members": [{"member": "PH3", "ωB97M-V": 9.85, "PBE0-D3(BJ)": 9.72, "r²SCAN-D4": 9.68, "B2GP-PLYP-D3(BJ)": 9.68, "CCSD(T)": 9.81}, {"member": "PH2(OiPr)", "ωB97M-V": 8.6, "PBE0-D3(BJ)": 8.43, "r²SCAN-D4": 8.32, "B2GP-PLYP-D3(BJ)": 8.46, "CCSD(T)": 8.63}], "agreement": {"margin": 0.05, "all methods": {"on_each_member's_sign": {"agree": 2, "disagree": 0}, "on_each_pair's_order": {"agree": 1, "disagree": 0}}, "PBE0-D3(BJ) against ωB97M-V": {"on_each_member's_sign": {"agree": 2, "disagree": 0}, "on_each_pair's_order": {"agree": 1, "disagree": 0}, "mean_difference": -0.15, "mean_absolute_difference_as_percent_of_the_mean_size": 1.6, "mean_absolute_difference_in_changes_between_members_as_percent_of_their_mean_size": 3.2}, "r²SCAN-D4 against ωB97M-V": {"on_each_member's_sign": {"agree": 2, "disagree": 0}, "on_each_pair's_order": {"agree": 1, "disagree": 0}, "mean_difference": -0.225, "mean_absolute_difference_as_percent_of_the_mean_size": 2.4, "mean_absolute_difference_in_changes_between_members_as_percent_of_their_mean_size": 8.8}, "B2GP-PLYP-D3(BJ) against ωB97M-V": {"on_each_member's_sign": {"agree": 2, "disagree": 0}, "on_each_pair's_order": {"agree": 1, "disagree": 0}, "mean_difference": -0.155, "mean_absolute_difference_as_percent_of_the_mean_size": 1.7, "mean_absolute_difference_in_changes_between_members_as_percent_of_their_mean_size": 2.4}, "CCSD(T) against ωB97M-V": {"on_each_member's_sign": {"agree": 2, "disagree": 0}, "on_each_pair's_order": {"agree": 1, "disagree": 0}, "mean_difference": -0.005, "mean_absolute_difference_as_percent_of_the_mean_size": 0.4, "mean_absolute_difference_in_changes_between_members_as_percent_of_their_mean_size": 5.6}}}, {"quantity": "the peak of the total cross section for ionisation by electrons, in Å²", "methods_and_checks": ["The binary-encounter-Bethe (BEB) model, on PySCF's Hartree–Fock orbitals with its threshold moved to DFT's ionisation energy, or on G₀W₀'s levels from ωB97X-D3(BJ). Both have core potentials beyond Ne. On 13 measured peak cross sections of main-group molecules (etchants, CO2 and halides of Si, Ga, Ge and Sn), BEB on Hartree–Fock's levels is off by a mean of 1.54 Å² (20.6%), and it misses the limits that were set beforehand (20% in values, 50% in their differences, and 85% of those with the right sign). On those 13, BEB on G₀W₀'s levels is off by 22.7%, and misses the limits too. On 7 more (alcohols, oxides of nitrogen and C2H2), which are too few to judge, the two are off by 12.5% and 20.6%, or 16.1% and 19.5% with a rough value for SiMe4."], "members": [{"member": "PH3", "BEB on Hartree–Fock's levels": 4.86, "BEB on G₀W₀'s levels": 5.08}, {"member": "PH2(OiPr)", "BEB on Hartree–Fock's levels": 13.1, "BEB on G₀W₀'s levels": 14.6}], "agreement": {"BEB on G₀W₀'s levels against BEB on Hartree–Fock's levels": {"on_each_member's_sign": {"agree": 2, "disagree": 0}, "on_each_pair's_order": {"agree": 1, "disagree": 0}, "mean_difference": 0.86, "mean_absolute_difference_as_percent_of_the_mean_size": 9.6, "mean_absolute_difference_in_changes_between_members_as_percent_of_their_mean_size": 15.5}}}, {"quantity": "the mean static electronic polarisability, in Å³", "methods_and_checks": ["ωB97M-V without its VV10 term, in PySCF, with all electrons in x2c-TZVPPall and diffuse functions. The polarisability is the electronic part alone, from the dipole in small static fields. The check that follows covers only the members that are marked as within it. On 16 measured polarisabilities (of hydrides, halides, three metallocenes and OsO4), ωB97M-V is off by a mean of 0.31 Å³ (3.6%), which passes the limit of 6% that was set beforehand, as do its trends."], "members": [{"member": "PH3", "note": "It's within the check.", "ωB97M-V": 4.53}, {"member": "PH2(OiPr)", "ωB97M-V": 10.4}]}]}